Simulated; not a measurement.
{"formula": "Np2O2Cl4F", "space_group": "C2/m", "property": "orbital make-up of the electronic states", "method": {"name": "r²SCAN+U (U = 1 eV on Np), with Löwdin's projections of the states", "program": "dft", "known_error": "We haven't tested it with a U on an f shell, and without a U another choice of orbitals often changes a share by 10 to 60% of itself, and typically moves a centre by 0.1 eV, or by 0.3 for an early metal's d and 0.7 for a metal's p."}, "notes": ["The DFT code projects the states on free atoms' orbitals, made orthogonal by Löwdin's method, and our own script averages over energy, so counts and shares are approximate.", "A shell's centre is the mean energy of the middle 80% of its filled states, over all its element's atoms, and its marks are the means around their 10% and 90% points. Its count includes its share of the bonds, so a formally empty shell has one too.", "What a shell has below the lowest energy that is counted, as in the 2s bands of N, O and F, is left out, so its count can be short.", "Energies are from the valence-band top, and states are counted down to −12 eV. A shell may have gaps between its marks, so its centre is a mean and needn't be a level. Weight in a distant band can pull a mark far out, and the centre too.", "The U lowers the filled states of the shell that it acts on and raises the empty ones, so these figures depend on its size.", "In reality the 5f states of Np are much changed by spin–orbit coupling and by correlation, which are left out, so their figures are only a rough guide.", "The shares of the highest filled and the lowest empty state are means over any states that are degenerate with them. Those within 0.3 eV can differ, since a flatter band nearby can outweigh that state.", "The rest of the states lies in shells that aren't named, such as most elements' outer s, or in no orbital, as between the atoms. Most metals' empty p shells aren't projected on, so their neighbours' counts and shares take in part of that weight.", "The d shell of Np is wide enough to take in part of the neighbours' states, so its weight in the filled states can be too high.", "The remaining notes are on the crystal's structure and ground state.", "The ground state's moments on neptunium are the spins alone, without the orbital moments that spin–orbit coupling brings. The real moments on neptunium, and their order, may be quite different, or they may vanish.", "r²SCAN+U can choose the wrong magnetic order, or give one to a crystal that really has none.", "With a U, an order of the f orbitals can distort a crystal far more than it really does."], "caution": "The crystal's structure or ground state is in some doubt; see the notes after the results.", "values": {"filled_shells": {"Np 6d": {"electrons_per_atom": 1.5, "centre_eV": -3.25, "lower_mark_eV": -4.8, "upper_mark_eV": -1.3}, "Np 5f": {"electrons_per_atom": 3.7, "centre_eV": -1.28, "lower_mark_eV": -3.1, "upper_mark_eV": -0.2}, "O 2p": {"electrons_per_atom": 4.3, "centre_eV": -3.24, "lower_mark_eV": -4.6, "upper_mark_eV": -1.8}, "Cl 3p": {"electrons_per_atom": 5.3, "centre_eV": -1.54, "lower_mark_eV": -2.9, "upper_mark_eV": -0.5}, "F 2p": {"electrons_per_atom": 5.4, "centre_eV": -4.14, "lower_mark_eV": -5.0, "upper_mark_eV": -2.5}}, "shares_within_0.3_eV_of_the_valence_band_top_percent": {"Np 5f": 51, "Cl 3p": 44, "Np 6d": 1, "O 2p": 1, "F 2p": 1, "the rest": 1}, "shares_within_0.3_eV_of_the_conduction_band_bottom_percent": {"Np 5f": 91, "Cl 3p": 5, "Np 6d": 1, "F 2p": 1, "O 2p": 1, "the rest": 2}, "shares_of_the_highest_filled_state_percent": {"Cl 3p": 50, "Np 5f": 44, "O 2p": 2, "Np 6d": 1, "F 2p": 1, "the rest": 1}, "shares_of_the_lowest_empty_state_percent": {"Np 5f": 92, "Cl 3p": 2, "Np 6d": 1, "the rest": 4}, "other_spins_edge_below_the_valence_band_top_eV": 0.25, "other_spins_edge_above_the_conduction_band_bottom_eV": 0.9, "top_and_bottom_have_opposite_spins": false}, "structure": {"cell": {"a": 12.266, "b": 8.403, "c": 8.251, "beta": 96.73}, "sites": [["Np", "4i", 0.1852, 0, 0.2433], ["Np", "4i", 0.1868, 0, 0.7427], ["O", "4i", 0.1736, 0, 0.4698], ["O", "4i", 0.1972, 0, 0.0181], ["Cl", "8j", 0.1263, 0.3138, 0.1994], ["Cl", "8j", 0.1288, 0.3053, 0.6841], ["F", "4i", 0.0107, 0, 0.7757]], "relaxed_in": "r²SCAN+U (U = 1 eV on Np)", "starting_structure": "a calculated one, made by putting other elements into a structure from the Materials Project or the Crystallography Open Database and relaxing it with the learned potential PET-OMat"}, "ground_state": {"method": "r²SCAN+U", "program": "dft", "energy_above_hull_meV_per_atom": 0, "magnetic_order": "ferromagnetic", "kind_of_order_is_decided_in_this_method": false}, "notes_on_the_results": {"notes": ["The remaining notes are on the crystal's structure and ground state.", "The crystal's relaxation began in space group Cmmm with 9 atoms in the primitive cell, and didn't keep that symmetry.", "The magnetic order is undecided, since the lowest states are too close to rank with confidence.", "The gap depends on the order: in r²SCAN+U and on the same k-points, another state, with opposed spins and no net moment, has a gap that is 0.14 eV wider.", "The electrons with a U may settle in several states, and this is the lowest that a search found in this cell."]}, "run_times": {"this_property": ["r²SCAN+U single point with density of states (36 atoms, 48 k-points, 256-point k-mesh for the density of states, spin-polarised): 13 min on 16 vCPUs (Intel Xeon)."]}}